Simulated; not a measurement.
{"formula": "Ta2Ni3S8", "space_group": "Pbam", "property": "point defect", "of": {"defect": "Ti on Ta's site"}, "method": {"name": "HSE06 supercell at one k-point, with the atoms held where r²SCAN left them after a search in PBEsol, and corrected for its size", "program": "VASP 6.6.1, with our DFT code for the band gap and the permittivities, and pydefect 0.10.1 for the correction"}, "notes": ["Charges from +1 to −1 were calculated, in a supercell of 78 atoms whose images lie 10.0 Å apart. There, at one mean-value k-point, away from Γ, VASP relaxed eight defect structures with PBEsol, and then, with r²SCAN, the best at each charge that the defect held. A relaxation stops, often at its first step in the second functional, once it is predicted to gain under 4 meV more in the first or 8 meV in the second, and that gain is counted. One that runs out of steps may have up to 50 meV left. The size correction (after Kumagai and Oba) uses a static permittivity of 12.1 to 17.7 by axis.", "Where Ti has a partly filled d or f shell, its levels are less sure, since its structures and spins come from semilocal functionals, and a hybrid too can misplace such a shell. This method has missed carriers that trap themselves on low-spin Co in its oxides, so it may miss one on Ni here, and a level near a band edge may in truth be deeper.", "Only the nearest neighbours are listed, so longer bonds may be left out."], "structure": {"cell": {"a": 10.36, "b": 14.264, "c": 3.327}, "sites": [["Ni", "2a", 0, 0, 0], ["Ni", "4g", 0.1484, 0.2681, 0], ["Ta", "4h", 0.1888, 0.8742, 0.5], ["S", "4g", 0.015, 0.8455, 0], ["S", "4g", 0.2122, -0.0002, 0], ["S", "4h", 0.0788, 0.3604, 0.5], ["S", "4h", 0.2321, 0.7086, 0.5]], "relaxed_in": "r²SCAN", "starting_structure": "a measured one from the Crystallography Open Database"}, "values": {"host_band_gap_eV": 1.09, "stable_charges": [0, -1], "transition_levels": [{"charges": "0/-1", "above_valence_band_eV": 0.38, "below_conduction_band_eV": 0.71}]}, "ground_state": {"method": "r²SCAN", "program": "our DFT code", "energy_above_hull_meV_per_atom": 0, "magnetic_order": "none"}, "notes_on_the_results": {"notes": ["VASP then ran HSE06 on three of the defect's structures and on the perfect cell, with the atoms held. Those are the states that were stable in r²SCAN or might become so, with any other spin that lay lowest in PBEsol but that neither of the two could hold, and the hybrid hasn't tested any other charge. The valence-band top is the perfect cell's highest level, moved by r²SCAN's step from its k-point to the true top, and the gap of 1.1 eV is HSE06's by our DFT code. These values leave out spin–orbit coupling, which hardly changes the ground state's gap.", "As the Fermi level rises through the gap, the defect's charge goes from 0 to −1. (0/−1) lies 0.38 eV above the valence-band top and 0.71 eV below the conduction-band bottom. No positive state was found to be stable in the gap (though the crossing (+1/0) lies only 0.06 eV inside the valence band).", "Counting from the valence-band top, the study from r²SCAN's energies, in the same gap, has (0/−1) at 0.21 eV.", "At a charge of −1, it has 6 S at 2.37 to 2.47 Å and 2 Ni at 2.82 Å, where Ta had 6 S at 2.41 to 2.49 Å and 2 Ni at 2.81 Å. At a charge of 0, with one unpaired electron and 60% of the atoms' spin on two Ni, it has 6 S at 2.40 to 2.46 Å and 2 Ni at 2.86 Å, where Ta had 6 S at 2.41 to 2.49 Å and 2 Ni at 2.81 Å.", "The remaining notes are on the crystal's structure and ground state.", "At its size, the gap in r²SCAN is typically 20 to 40% too narrow, by our tests, and can be under half the real one."], "on_the_method": {"known_error": "Only two deep acceptors' levels were checked, which were 0.06 and 0.13 eV deeper than measured."}}, "run_times": {"this_property": ["Our DFT code, HSE06 single point with band energies (26 atoms, 32 k-points, bands at 6 k-points): 5.5 min on 32 vCPUs (AMD EPYC).", "Our DFT code, HSE06 single point (26 atoms, 32 k-points): 3.2 min on 32 vCPUs (AMD EPYC).", "Our DFT code, r²SCAN single point with band energies (26 atoms, 40 k-points, bands at 4 k-points): 34 s on 4 vCPUs (AMD EPYC).", "Our DFT code, r²SCAN DFPT Γ-point phonons, permittivity and Born charges with their ground state (26 atoms, 60 k-points, 144-point k-mesh for the density and further k-points of its own for the field's response): 17 s on one H100 GPU.", "pydefect, finite-size charge corrections, 10 runs: 2 to 3 s each on 4 vCPUs (AMD EPYC), summing to 26 s.", "Its runs, timed or not, include those on the perfect crystal, and the semilocal search for the defect's structures."]}}